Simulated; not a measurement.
{"formula": "Bi25GaO39", "space_group": "P1", "property": "point defect", "of": {"defect": "interstitial H"}, "method": {"name": "DD-RSH-CAM supercell at one k-point, with the atoms held where r²SCAN left them after a search in PBEsol, and corrected for its size", "program": "VASP 6.6.1, with our DFT code for the band gap and the permittivities, and pydefect 0.10.1 for the correction", "known_error": "Hydrogen's levels were 0.13 eV from measured ones on average in eight semiconductors, though in wide gaps it came out deep where a shallow state is also seen."}, "notes": ["Charges from +1 to −1 were calculated, in a supercell of 130 atoms whose images lie 10.2 Å apart. There, at one mean-value k-point, away from Γ, VASP relaxed ten defect structures with PBEsol, and then, with r²SCAN, the best at each charge that the defect held. A relaxation stops, often at its first step in the second functional, once it is predicted to gain under 4 meV more in the first or 8 meV in the second, and that gain is counted. One that runs out of steps may have up to 50 meV left. The size correction (after Kumagai and Oba) uses a static permittivity of 38 to 48 by axis.", "But for a few atoms, the crystal's cell is nearly 2 copies of a smaller one. The smaller cell's bands and phonon branches are folded into this one's zone, so a gap may be direct, or a state or mode lie at Γ, only by that folding.", "Only its likeliest places were calculated, so a lower one may have been missed. Only the nearest neighbours are listed, so longer bonds may be left out.", "In our tests on nine oxides of Zn, Cd or main-group metals, DD-RSH-CAM's gap was always wider than the measured one, by 0.7 eV on average. So this gap may be too wide, and levels may lie nearer one edge or both than is given.", "The remaining notes are on the crystal's structure and ground state.", "With spin–orbit coupling a gap in r²SCAN is usually too narrow, so it needn't be nearer the real one than the gap without."], "caution": "The crystal's structure or ground state is in some doubt; see the notes after the results.", "structure": {"cell": {"a": 8.879, "b": 8.917, "c": 14.404, "alpha": 90.49, "beta": 90.35, "gamma": 109.78}, "sites": [["Bi", "1a", 0, 0, 0], ["Bi", "1a", -0.0093, 0.3274, 0.5182], ["Bi", "1a", 0.0312, 0.6745, 0.6737], ["Bi", "1a", 0.094, 0.6238, 0.9245], ["Bi", "1a", 0.1637, 0.8296, 0.1884], ["Bi", "1a", 0.2048, 0.1954, 0.3286], ["Bi", "1a", 0.2458, 0.0747, 0.5759], ["Bi", "1a", 0.2575, 0.734, 0.435], ["Bi", "1a", 0.2844, 0.4213, 0.7579], ["Bi", "1a", 0.3459, 0.0473, 0.8391], ["Bi", "1a", 0.3502, 0.3806, 0.0089], ["Bi", "1a", 0.4443, 0.594, 0.237], ["Bi", "1a", 0.4908, 0.8289, 0.6709], ["Bi", "1a", 0.4948, 0.4823, 0.5016], ["Bi", "1a", 0.5032, 0.8379, 0.0175], ["Bi", "1a", 0.5411, 0.1866, 0.167], ["Bi", "1a", 0.593, 0.1214, 0.4161], ["Bi", "1a", 0.6543, 0.3284, 0.6891], ["Bi", "1a", 0.7102, 0.6765, 0.8521], ["Bi", "1a", 0.7547, 0.257, 0.9379], ["Bi", "1a", 0.7982, 0.9295, 0.247], ["Bi", "1a", 0.8206, 0.867, 0.5095], ["Bi", "1a", 0.8438, 0.5477, 0.3373], ["Bi", "1a", 0.9154, 0.0828, 0.7451], ["Bi", "1a", 0.9961, 0.3606, 0.1574], ["Ga", "1a", 0.7668, 0.6047, 0.0902], ["O", "1a", 0.0086, 0.1058, 0.2107], ["O", "1a", 0.0166, 0.6088, 0.4567], ["O", "1a", 0.09, 0.3192, 0.0326], ["O", "1a", 0.1558, 1.0021, 0.7067], ["O", "1a", 0.1846, 0.6669, 0.7815], ["O", "1a", 0.1971, 0.1494, 0.9042], ["O", "1a", 0.211, 0.6635, 0.2725], ["O", "1a", 0.2583, 0.7239, 0.5929], ["O", "1a", 0.2652, 0.8326, 0.9738], ["O", "1a", 0.274, 0.3154, 0.5927], ["O", "1a", 0.2945, 0.357, 0.2209], ["O", "1a", 0.3094, 0.035, 0.2794], ["O", "1a", 0.3195, 0.5284, 0.4202], ["O", "1a", 0.3334, 0.5278, 0.9015], ["O", "1a", 0.3853, 0.6059, 0.0924], ["O", "1a", 0.4484, 0.2858, 0.4044], ["O", "1a", 0.4572, 0.2952, 0.7886], ["O", "1a", 0.4773, 0.9274, 0.148], ["O", "1a", 0.4813, 0.0995, 0.604], ["O", "1a", 0.4893, 0.5909, 0.7082], ["O", "1a", 0.52, 0.1123, 0.9623], ["O", "1a", 0.5749, 0.8025, 0.537], ["O", "1a", 0.652, 0.5077, 0.1947], ["O", "1a", 0.6656, 0.5053, 0.9823], ["O", "1a", 0.6897, 0.6434, 0.404], ["O", "1a", 0.688, 0.1842, 0.2799], ["O", "1a", 0.7022, 0.1613, 0.7723], ["O", "1a", 0.7578, 0.3299, 0.4711], ["O", "1a", 0.7689, 0.2241, 0.0926], ["O", "1a", 0.7829, 0.819, 0.0941], ["O", "1a", 0.7695, 0.8501, 0.7222], ["O", "1a", 0.8127, 0.5292, 0.7844], ["O", "1a", 0.8247, 0.0418, 0.919], ["O", "1a", 0.8202, 0.0214, 0.4028], ["O", "1a", 0.8837, 0.0989, 0.5922], ["O", "1a", 0.9582, 0.7959, 0.2854], ["O", "1a", 0.9575, 0.7942, 0.9038], ["O", "1a", 0.9662, 0.4203, 0.6475], ["O", "1a", 0.972, 0.5912, 0.0987]], "relaxed_in": "r²SCAN", "starting_structure": "a calculated one from the Materials Project"}, "values": {"host_band_gap_eV": 4.05, "stable_charges": [1, -1], "transition_levels": [{"charges": "+1/-1", "above_valence_band_eV": 3.5, "below_conduction_band_eV": 0.54}]}, "ground_state": {"method": "r²SCAN", "program": "our DFT code", "energy_above_hull_meV_per_atom": 3, "magnetic_order": "none"}, "notes_on_the_results": {"notes": ["VASP then ran DD-RSH-CAM on three of the defect's structures and on the perfect cell, with the atoms held. Those are the states that were stable in r²SCAN or might become so, and the hybrid hasn't tested any other charge. The valence-band top is the perfect cell's highest level, moved by r²SCAN's step from its k-point to the true top, and the gap of 4.0 eV is DD-RSH-CAM's by our DFT code. These values leave out spin–orbit coupling, which narrows the ground state's gap by 0.26 eV. DD-RSH-CAM's share of exact exchange falls from 100% at short range to 17% at long range, which is the inverse of the crystal's electronic permittivity, and is half way between at 0.4 Å.", "As the Fermi level rises through the gap, the defect's charge goes from +1 to −1. (+1/−1) lies 3.50 eV above the valence-band top and 0.54 eV below the conduction-band bottom. It takes more than one electron at once (negative U), and there the charge 0 lies 0.54 eV higher by a hydrogen-like estimate.", "Counting from the valence-band top, the study from r²SCAN's energies, in HSE06's gap of 3.4 eV, has (+1/−1) at 2.68 eV. That puts (+1/−1) 0.74 eV below HSE06's conduction-band bottom.", "At a charge of +1, it has 1 O at 0.98 Å. At a charge of −1, it has 4 Bi at 2.36 to 2.63 Å and 2 O at 2.78 to 2.84 Å.", "The remaining notes are on the crystal's structure and ground state.", "The ground state's band edges weren't searched for again with spin–orbit coupling, so its gap with that may be too wide.", "Without spin–orbit coupling, a wide gap in r²SCAN of an oxide of Bi is typically within about 10% of the measured edge of absorption."]}, "run_times": {"this_property": ["Our DFT code, r²SCAN DFPT permittivity and Born charges with their ground state (65 atoms, 18 k-points, further k-points of its own for the field's response): 10 s on one H100 GPU.", "Our DFT code, RPA@r²SCAN dielectric matrix at one q-point with its ground state (65 atoms, 1 k-point, 4,476 empty bands, 100 eV screening cutoff): 7.5 min on 16 vCPUs (AMD EPYC).", "Our DFT code, DD-RSH-CAM single point (65 atoms, 6 k-points): 8.8 min on 32 vCPUs (AMD EPYC).", "Our DFT code, DD-RSH-CAM's screened stand-in single point with band energies (65 atoms, 6 k-points, bands at 1 k-point): 14 min on 32 vCPUs (AMD EPYC).", "Our DFT code, r²SCAN single point (65 atoms, 12 k-points): 31 s on 16 vCPUs (AMD EPYC).", "Our DFT code, HSE06 single point with band energies (65 atoms, 6 k-points, bands at 1 k-point): 9.2 min on 32 vCPUs (AMD EPYC).", "Our DFT code, r²SCAN single point with band energies (65 atoms, 18 k-points, bands at 4 k-points): 32 s on 16 vCPUs (AMD EPYC).", "Our DFT code, r²SCAN DFPT Γ-point phonons, permittivity and Born charges with their ground state (65 atoms, 18 k-points, further k-points of its own for the field's response): 2.3 h on 16 vCPUs (AMD EPYC).", "pydefect, finite-size charge corrections, 12 runs: 2 to 4 s each on 4 vCPUs, summing to 30 s.", "Its runs, timed or not, include those on the perfect crystal, and the semilocal search for the defect's structures."]}}